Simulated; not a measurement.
{"formula": "CsAu3Se2", "space_group": "P-3m1", "property": "dielectric response", "method": {"name": "r²SCAN perturbation theory for the field, and r²SCAN+rVV10 finite displacements for the vibrations, at 0 K", "program": "dft", "known_error": "In our tests against measurements, in r²SCAN, electronic permittivities over 5, in transition metals' compounds, were typically 16% too high (12 crystals), and static ones under 20 in those compounds were 13% off (10, mostly measured at room temperature)."}, "notes": ["The indices and the reflectance, at normal incidence, hold well below the gap and above the vibrations, and the polarisability is by Clausius and Mossotti's relation. A single permittivity is a mean over directions, and the single index and the reflectance follow from the mean electronic permittivity. The principal indices are listed lowest first, and the birefringence is their spread.", "Tensors have x along a and y in the plane of a and b, and a Born tensor is that of the atom at its site's listed position, with a row for each direction of the field.", "The listed frequencies are harmonic, at Γ and transverse, with each degenerate set given once. Stability away from Γ wasn't calculated.", "The values leave out spin–orbit coupling.", "The remaining notes are on the crystal's structure and ground state.", "The gap in r²SCAN+rVV10 is typically 20 to 30% too narrow, by our tests.", "With spin–orbit coupling a gap in r²SCAN+rVV10 is usually too narrow, so it needn't be nearer the real one than the gap without."], "structure": {"cell": {"a": 6.282, "c": 5.144}, "sites": [["Cs", "1a", 0, 0, 0], ["Au", "3f", 0.5, 0, 0.5], ["Se", "2d", "1/3", "2/3", 0.1796]], "relaxed_in": "r²SCAN+rVV10", "starting_structure": "a measured one from the Crystallography Open Database"}, "values": {"static_permittivity": 8.11, "electronic_permittivity": 6.09, "ionic_permittivity": 2.03, "refractive_index": 2.47, "principal_refractive_indices": [2.251, 2.568, 2.568], "birefringence": 0.318, "reflectance_below_the_gap": 0.179, "electronic_polarisability_Å3_per_formula_unit": 26.4, "static_permittivity_tensor": [[8.28, 0, 0], [0, 8.28, 0], [0, 0, 7.78]], "electronic_permittivity_tensor": [[6.6, 0, 0], [0, 6.6, 0], [0, 0, 5.07]], "born_charges_e": [{"site": "Cs", "mean": 1.45, "tensor": [[1.52, 0, 0], [0, 1.52, 0], [0, 0, 1.31]]}, {"site": "Au", "mean": 0.24, "tensor": [[-0.45, 0, 0], [0, 0.94, 0.92], [0, 0.41, 0.24]]}, {"site": "Se", "mean": -1.09, "tensor": [[-1.13, 0, 0], [0, -1.13, 0], [0, 0, -1.01]]}], "infrared_active_frequencies_cm-1": [42, 43, 57, 66, 69, 209, 243], "permittivity_that_each_adds": [0.82, 0.0, 0.72, 0.04, 0.21, 0.2, 0.04], "other_optical_frequencies_cm-1": [44, 171, 212], "highest_polar_longitudinal_frequency_cm-1": 245}, "ground_state": {"method": "r²SCAN+rVV10", "program": "dft", "energy_above_hull_meV_per_atom": 0, "magnetic_order": "none"}, "notes_on_the_results": {"notes": ["Of the 2.03 that the ions add to the mean permittivity, 0.82 comes from the vibration at 42 cm⁻¹ (kinetic energy 85% Cs and 12% Au), 0.72 from that at 57 cm⁻¹ (58% Cs and 40% Au) and 0.21 from that at 69 cm⁻¹ (50% Au, 27% Cs and 23% Se). The polar vibrations' mean frequency, weighted by what each adds and taken over inverse squares, is 52 cm⁻¹.", "The lowest optical vibration's kinetic energy is 85% Cs and 12% Au, and the highest one's 57% Se and 43% Au.", "The structure's symmetry forbids piezoelectricity."]}, "run_times": {"this_property": ["r²SCAN+rVV10 finite-difference Γ-point phonons with their ground state (6 atoms, 150 k-points): 26 s on 16 vCPUs (AMD EPYC).", "r²SCAN DFPT permittivity and Born charges with their ground state (6 atoms, 150 k-points, further k-points of its own for the field's response): 23 s on 16 vCPUs (AMD EPYC).", "Together these used 13 vCPU-minutes."]}}